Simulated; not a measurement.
{"formula": "Sc2MgRh", "space_group": "P4/mmm", "property": "optical response and colour of a metal", "method": {"name": "r²SCAN", "program": "dft", "known_error": "In our tests on 21 metals, its reflectance near 633 nm missed the measured one by 4 percentage points in the median, but by 19 to 28 in copper, TiN and AuAl₂, and in an earlier test by 38 in VN."}, "notes": ["The spectrum is that of independent particles, without local fields or spin–orbit coupling. The free electrons' damping isn't calculated, but taken as 0.1 eV. The transitions between bands are smeared by 0.1 eV, and their lifetimes, which would smooth peaks and dips, are left out.", "A reflectance is a flat surface's at normal incidence, and the colour is that of its mirror reflection in daylight. They and ε are means over polarisations. The film is free-standing and has that mean ε, and the sunlight is AM1.5G. The sphere is far smaller than the wavelength, and a value for a range is a mean over photon energy. The dip is the lowest clear local minimum from 390 to 750 nm, and its place is only rough.", "The lowest plasmon is taken as the first energy at which ε₁ rises through zero with an ε₂ under 2, or under 5 if that zero is sharp. The strongest peak of energy loss can lie far higher. Over 8 eV ε₁ often grazes zero, so the plasmon can be many eV wide, and another zero could have counted. Its energy hasn't been tested against measurement."], "structure": {"cell": {"a": 3.274, "c": 7.463}, "sites": [["Sc", "2g", 0, 0, 0.2922], ["Mg", "1c", 0.5, 0.5, 0], ["Rh", "1d", 0.5, 0.5, 0.5]], "relaxed_in": "r²SCAN", "starting_structure": "a calculated one from the Alexandria database"}, "values": {"unscreened_plasma_energy_of_free_electrons_eV": 4.19, "least_unscreened_plasma_energy_over_polarisations_eV": 3.44, "polarisation_of_plasmon_and_onset": "across c", "lowest_plasmon_eV": 11.51, "interband_onset_eV": null, "reflectance_percent": {"450 nm": 38, "550 nm": 51, "633 nm": 55, "650 nm": 55}, "permittivity_at_633_nm": {"ε1": -4.2, "ε2": 15}, "dip_in_reflectance": {"wavelength_nm": 410, "reflectance_percent": 33}, "interband_ε2": {"0.5 eV": 84, "0.75 eV": 41, "1 eV": 23, "1.25 eV": 18, "1.5 eV": 14, "2 eV": 14, "3 eV": 7.6, "5 eV": 9.2}, "plasmonic_quality_−ε1/ε2_at_633_nm": 0.27, "colour_CIELAB": {"L*": 77, "a*": -2, "b*": 13, "C*": 14}, "sunlight_absorbed_by_an_opaque_piece_percent": 43, "daylight_through_a_10_nm_film_percent": 35, "width_of_hyperbolic_range_eV": 0.0, "absorption_of_a_small_sphere_in_water_um2_per_um3": {"400 to 700 nm": 23, "700 to 1350 nm": 7.6}, "mean_interband_ε2_from_800_to_2500_nm": 31}, "ground_state": {"method": "r²SCAN", "program": "dft", "energy_above_hull_meV_per_atom": 10, "magnetic_order": "none"}, "notes_on_the_results": {"notes": ["The free electrons' plasma energy is 4.19 eV (4.5 across c and 3.4 along c). The plasmon is given for light polarised across c, where the crystal conducts best. That polarisation's ε₁ first rises through zero at 1.53 eV, but with an ε₂ of 13 that is too damped to count as a plasmon. The lowest zero that is sharp, or has little loss, is the plasmon at 11.51 eV.", "Up to 8 eV, the mean ε₂ of the transitions between bands has a local peak of 14 at 4.4 eV. For light polarised across c, the ε₂ of the transitions between bands is already over 1 at 0.3 eV, the lowest energy that is looked at, so no onset is given. A clear window, in which it stays under 1 just above the plasmon, is looked for only where the plasmon lies under 5 eV.", "At 633 nm, depending on the polarisation, it reflects 53% across c and 60% along c, a contrast of 8 points by the unrounded values.", "Between 0.5 and 5 eV, a small sphere of it in water absorbs with its most prominent peak at 2.70 eV, where its cross-section for each volume is 32 μm² per μm³ and ε is −2.1 + 6.5i for the polarisation that absorbs most. By 5 eV that cross-section has risen further, to 58. The sphere's plasmon needs ε₁ near −3.5 and a small ε₂.", "From 2.54 eV to 2.87 eV, ε₁ is negative for one polarisation and positive for another, and that is the widest of several such stretches. But to count as hyperbolic it has to be larger in size than ε₂ in both, and no such range is 0.05 eV wide. Within that stretch it comes nearest at 2.78 eV, where ε is 1.3 + 8.3i across c and −1.1 + 6.3i along c.", "The remaining notes are on the crystal's structure and ground state.", "The crystal's relaxation began in space group Pmmm with 4 atoms in the primitive cell, and ended within 0.03 Å of the higher symmetry of space group P4/mmm."]}, "run_times": {"this_property": ["r²SCAN single point with independent-particle optics (4 atoms, 726 k-points, 39 empty bands): 3.9 min on 4 vCPUs (AMD EPYC)."]}}